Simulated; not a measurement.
{"material": "monolayer GaSe on Td-MoTe₂", "family": "contacts to monolayer semiconductors", "design": {"channel": "GaSe", "contact": "Td-MoTe2", "face": null}, "system": "monolayer GaSe on Td-MoTe₂", "channel": "GaSe", "contact": "Td-MoTe₂", "contact_structure": "Td, of 1T′ sheets", "contact_face": "(001)", "method": "One unstrained sheet on a slab of the contact, relaxed in r²SCAN+rVV10 by our DFT code, with 0.1 eV of Gaussian smearing, from a structure that the learned potential PET-MAD had chosen and relaxed. The free sheet's HSE06 band edges, with spin–orbit shifts from r²SCAN in VASP, are placed by the electrostatic potential at the sheet's innermost atoms. The values are the cells' weighted mean.", "check_against_measurements": {"summary": "Against published spectra of 18 monolayers on clean conductors (such as those of Bruix et al.), hole barriers were 0.20 eV off (root mean square, and 0.64 at worst), and the change from one channel to another 0.13 eV off, while three monolayer transistors' electron barriers (Xing et al. and Liu et al.) were 0.16 to 0.63 eV under the calculated ones. The change from one contact to another is much less sure: in those spectra it was 0.23 eV off, no better than predicting no change (0.20), and in devices, mostly of thicker flakes that were calculated as one sheet, it was 0.34 eV off against 0.42, a gain that rests on one laboratory's series, with only 5 of 14 large calculated changes measured at half their size or more. One more measured contact gave no result, as its relaxation didn't settle. A later comparison, with one spectrum each of MoSSe, WSSe, PtTe₂, phosphorene, arsenene and PbI₂ (such as that of Sakano et al.), was worse: their hole barriers were 0.38 eV off (0.73 for phosphorene), and a change of channel 0.41 eV, against 0.73 for predicting none. Beyond those, only the dichalcogenides of Mo and W, PtSe₂, InSe and GaSe were compared. The other properties, the metallic compounds and most of the other contacts weren't.", "properties": {"electron barrier": {"bar": "missed, with an error of 0.23 eV in a change of contact in spectra, against 0.20 for predicting no change, though it met the bar in devices and, over all the spectra, for a change of channel", "least_change_taken_as_resolved": "0.45 eV"}, "hole barrier": {"bar": "missed, with an error of 0.23 eV in a change of contact in spectra, against 0.20 for predicting no change, though it met the bar in devices and, over all the spectra, for a change of channel", "least_change_taken_as_resolved": "0.45 eV"}}, "failed": {"a barrier's change between two contacts, against spectra": "an error in a change of 0.23 eV, against a bar of 0.40 and 0.20 for predicting no change, though it beat that against devices"}}, "limits": "This is an ideal, clean and static contact to an undoped sheet, unlike a metal that is evaporated straight onto one. The free sheet's edges are moved rigidly, which leaves out the contact's screening of the gap and the mixing of their states. Barriers read from transistors can be far lower. Only pure Fe, Co and Ni have spin, and no charge density wave is looked for, though a contact's free top layer can relax into one. The sheet can shift one thin slab's work function by up to about 0.3 eV.", "definitions": "The electron barrier is the sheet's conduction edge less the Fermi level, and the hole barrier the Fermi level less its valence edge. The spacing is between the two facing planes of atoms. The work of separation parts the two without letting either relax.", "free_sheet": {"structure": "GaSe type", "lattice_A": [3.75, 3.75], "ionisation_energy_eV": 6.312, "electron_affinity_eV": 3.324}, "values": {"electron_barrier_eV": 1.231, "hole_barrier_eV": 1.757, "work_function_of_slab_underside_eV": 4.555, "vacuum_level_change_on_adding_sheet_eV": 0.008, "rigid_work_of_separation_J_per_m2": 0.229, "spacing_between_outer_planes_A": 3.554}, "cells": [{"contact_thickness": "2 layers", "contact_strains": [0.0007, -0.0352], "area_A2": 170.52, "weight": 1, "values": {"electron_barrier_eV": 1.231, "hole_barrier_eV": 1.757, "work_function_of_slab_underside_eV": 4.555, "vacuum_level_change_on_adding_sheet_eV": 0.008, "rigid_work_of_separation_J_per_m2": 0.229, "spacing_between_outer_planes_A": 3.554}, "largest_force_eV_per_A": 0.028, "structure_from_learned_potential": {"cell_A": [[-11.251, -6.496, 0.0], [3.75, -12.991, 0.0], [0.0, 0.0, 33.903]], "symbols": ["Ga", "Ga", "Se", "Se", "Ga", "Ga", "Se", "Se", "Ga", "Ga", "Se", "Se", "Ga", "Ga", "Se", "Se", "Ga", "Ga", "Se", "Se", "Ga", "Ga", "Se", "Se", "Ga", "Ga", "Se", "Se", "Ga", "Ga", "Se", "Se", "Ga", "Ga", "Se", "Se", "Ga", "Ga", "Se", "Se", "Ga", "Ga", "Se", "Se", "Ga", "Ga", "Se", "Se", "Ga", "Ga", "Se", "Se", "Ga", "Ga", "Se", "Se", "Te", "Te", "Te", "Te", "Te", "Te", "Te", "Te", "Te", "Te", "Te", "Te", "Te", "Te", "Te", "Te", "Mo", "Mo", "Mo", "Mo", "Mo", "Mo", "Mo", "Mo", "Mo", "Mo", "Mo", "Mo", "Mo", "Mo", "Mo", "Mo", "Te", "Te", "Te", "Te", "Te", "Te", "Te", "Te", "Te", "Te", "Te", "Te", "Te", "Te", "Te", "Te", "Te", "Te", "Te", "Te", "Te", "Te", "Te", "Te", "Te", "Te", "Te", "Te", "Te", "Te", "Te", "Te", "Mo", "Mo", "Mo", "Mo", "Mo", "Mo", "Mo", "Mo", "Mo", "Mo", "Mo", "Mo", "Mo", "Mo", "Mo", "Mo", "Te", "Te", "Te", "Te", "Te", "Te", "Te", "Te", "Te", "Te", "Te", "Te", "Te", "Te", "Te", "Te"], "positions_A": [[-11.776, -23.898, 25.696], [-11.778, -23.909, 23.251], [-11.768, -21.734, 26.87], [-11.774, -21.739, 22.092], [-13.653, -20.66, 25.714], [-13.649, -20.675, 23.272], [-13.645, -18.487, 26.877], [-13.637, -18.497, 22.145], [-15.536, -17.414, 25.727], [-15.535, -17.431, 23.289], [-15.528, -15.233, 26.873], [-15.533, -15.261, 22.152], [-9.907, -20.639, 25.689], [-9.906, -20.631, 23.243], [-9.9, -18.482, 26.876], [-9.897, -18.464, 22.073], [-11.771, -17.393, 25.712], [-11.759, -17.385, 23.267], [-11.782, -15.233, 26.892], [-11.781, -15.23, 22.077], [-13.648, -14.149, 25.708], [-13.646, -14.151, 23.263], [-13.653, -11.983, 26.875], [-13.665, -11.998, 22.069], [-6.152, -20.644, 25.679], [-6.152, -20.644, 23.232], [-6.154, -18.484, 26.864], [-6.142, -18.46, 22.096], [-8.03, -17.399, 25.7], [-8.029, -17.395, 23.259], [-8.031, -15.231, 26.869], [-8.024, -15.205, 22.14], [-9.917, -14.149, 25.711], [-9.926, -14.143, 23.271], [-9.913, -11.973, 26.858], [-9.914, -11.971, 22.119], [-11.794, -10.896, 25.688], [-11.805, -10.889, 23.242], [-11.779, -8.73, 26.851], [-11.788, -8.724, 22.072], [-4.276, -17.392, 25.712], [-4.274, -17.386, 23.269], [-4.276, -15.235, 26.897], [-4.278, -15.231, 22.087], [-6.144, -14.144, 25.723], [-6.134, -14.136, 23.279], [-6.163, -11.984, 26.903], [-6.148, -11.991, 22.081], [-8.022, -10.901, 25.705], [-8.017, -10.899, 23.258], [-8.041, -8.736, 26.875], [-8.023, -8.742, 22.074], [-6.162, -7.658, 25.717], [-6.17, -7.664, 23.277], [-6.15, -5.487, 26.876], [-6.165, -5.505, 22.106], [0.212, 0.035, 18.647], [-4.892, -4.81, 18.636], [1.176, -3.216, 18.659], [-3.96, -8.05, 18.607], [2.124, -6.474, 18.628], [-3.07, -11.296, 18.614], [3.031, -9.718, 18.618], [-2.122, -14.551, 18.643], [-4.697, -17.004, 18.081], [-2.355, -2.384, 18.078], [-7.502, -7.253, 18.084], [-1.405, -5.647, 18.057], [-6.568, -10.498, 18.066], [-0.482, -8.894, 18.018], [-5.64, -13.755, 18.064], [0.443, -12.126, 18.046], [-7.078, -17.641, 16.65], [-4.738, -2.996, 16.657], [-9.891, -7.887, 16.674], [-3.793, -6.244, 16.632], [-8.953, -11.129, 16.659], [-2.867, -9.501, 16.617], [-8.014, -14.39, 16.635], [-1.936, -12.748, 16.643], [2.437, -13.332, 16.455], [-6.46, -5.209, 16.47], [-0.368, -3.586, 16.469], [-5.528, -8.453, 16.45], [0.576, -6.838, 16.439], [-4.601, -11.702, 16.439], [1.506, -10.09, 16.424], [-3.658, -14.955, 16.46], [-8.842, -5.844, 15.068], [-2.749, -4.193, 15.052], [-7.916, -9.08, 15.063], [-1.814, -7.448, 15.028], [-6.981, -12.331, 15.045], [-0.885, -10.711, 15.026], [-6.031, -15.59, 15.049], [0.054, -13.951, 15.05], [2.633, -11.526, 14.457], [-2.538, -16.389, 14.479], [-0.181, -1.772, 14.484], [-5.361, -6.635, 14.467], [0.75, -5.008, 14.473], [-4.431, -9.888, 14.45], [1.688, -8.267, 14.448], [-3.482, -13.146, 14.463], [-6.202, -17.392, 11.159], [-3.858, -2.777, 11.159], [-9.015, -7.649, 11.159], [-2.921, -6.025, 11.159], [-8.077, -10.896, 11.159], [-1.983, -9.272, 11.159], [-7.14, -14.144, 11.159], [-1.046, -12.52, 11.159], [2.5, -13.324, 10.583], [-6.407, -5.205, 10.583], [-0.313, -3.581, 10.583], [-5.469, -8.453, 10.583], [0.625, -6.829, 10.583], [-4.532, -11.7, 10.583], [1.562, -10.077, 10.583], [-3.594, -14.948, 10.583], [-10.107, -6.191, 9.167], [-4.013, -4.567, 9.167], [-9.17, -9.439, 9.167], [-3.076, -7.815, 9.167], [-8.232, -12.686, 9.167], [-2.138, -11.063, 9.167], [-7.294, -15.934, 9.167], [-1.2, -14.31, 9.167], [-4.633, -16.974, 8.984], [-2.289, -2.359, 8.984], [-7.446, -7.231, 8.984], [-1.352, -5.607, 8.984], [-6.508, -10.478, 8.984], [-0.414, -8.854, 8.984], [-5.571, -13.726, 8.984], [0.523, -12.102, 8.984], [2.916, -11.465, 7.553], [-2.241, -16.336, 7.553], [0.103, -1.721, 7.553], [-5.054, -6.593, 7.553], [1.04, -4.969, 7.553], [-4.116, -9.841, 7.553], [1.978, -8.217, 7.553], [-3.179, -13.089, 7.553], [-8.529, -5.77, 7.0], [-2.435, -4.147, 7.0], [-7.592, -9.018, 7.0], [-1.498, -7.394, 7.0], [-6.654, -12.266, 7.0], [-0.56, -10.642, 7.0], [-5.717, -15.514, 7.0], [0.377, -13.89, 7.0]]}, "structure_after_dft": {"cell_A": [[-11.251, -6.496, 0.0], [3.75, -12.991, 0.0], [0.0, 0.0, 33.903]], "symbols": ["Ga", "Ga", "Se", "Se", "Ga", "Ga", "Se", "Se", "Ga", "Ga", "Se", "Se", "Ga", "Ga", "Se", "Se", "Ga", "Ga", "Se", "Se", "Ga", "Ga", "Se", "Se", "Ga", "Ga", "Se", "Se", "Ga", "Ga", "Se", "Se", "Ga", "Ga", "Se", "Se", "Ga", "Ga", "Se", "Se", "Ga", "Ga", "Se", "Se", "Ga", "Ga", "Se", "Se", "Ga", "Ga", "Se", "Se", "Ga", "Ga", "Se", "Se", "Te", "Te", "Te", "Te", "Te", "Te", "Te", "Te", "Te", "Te", "Te", "Te", "Te", "Te", "Te", "Te", "Mo", "Mo", "Mo", "Mo", "Mo", "Mo", "Mo", "Mo", "Mo", "Mo", "Mo", "Mo", "Mo", "Mo", "Mo", "Mo", "Te", "Te", "Te", "Te", "Te", "Te", "Te", "Te", "Te", "Te", "Te", "Te", "Te", "Te", "Te", "Te", "Te", "Te", "Te", "Te", "Te", "Te", "Te", "Te", "Te", "Te", "Te", "Te", "Te", "Te", "Te", "Te", "Mo", "Mo", "Mo", "Mo", "Mo", "Mo", "Mo", "Mo", "Mo", "Mo", "Mo", "Mo", "Mo", "Mo", "Mo", "Mo", "Te", "Te", "Te", "Te", "Te", "Te", "Te", "Te", "Te", "Te", "Te", "Te", "Te", "Te", "Te", "Te"], "positions_A": [[-11.775, -23.9, 25.662], [-11.776, -23.908, 23.228], [-11.769, -21.735, 26.823], [-11.773, -21.741, 22.067], [-13.653, -20.663, 25.672], [-13.651, -20.676, 23.242], [-13.644, -18.49, 26.822], [-13.64, -18.497, 22.12], [-15.537, -17.415, 25.686], [-15.539, -17.428, 23.259], [-15.53, -15.235, 26.819], [-15.532, -15.255, 22.132], [-9.906, -20.638, 25.654], [-9.906, -20.634, 23.22], [-9.9, -18.482, 26.831], [-9.901, -18.471, 22.049], [-11.768, -17.392, 25.672], [-11.759, -17.388, 23.24], [-11.781, -15.234, 26.847], [-11.78, -15.232, 22.057], [-13.645, -14.148, 25.673], [-13.641, -14.149, 23.241], [-13.657, -11.986, 26.838], [-13.662, -11.996, 22.051], [-6.151, -20.648, 25.648], [-6.151, -20.649, 23.212], [-6.153, -18.485, 26.816], [-6.146, -18.466, 22.074], [-8.031, -17.4, 25.662], [-8.033, -17.399, 23.232], [-8.027, -15.231, 26.815], [-8.027, -15.209, 22.114], [-9.917, -14.149, 25.675], [-9.924, -14.145, 23.247], [-9.908, -11.974, 26.812], [-9.919, -11.972, 22.102], [-11.796, -10.897, 25.666], [-11.807, -10.893, 23.236], [-11.78, -8.728, 26.813], [-11.789, -8.733, 22.058], [-4.278, -17.389, 25.67], [-4.279, -17.384, 23.239], [-4.278, -15.233, 26.846], [-4.279, -15.231, 22.054], [-6.142, -14.141, 25.674], [-6.134, -14.133, 23.241], [-6.164, -11.986, 26.852], [-6.15, -11.987, 22.048], [-8.021, -10.899, 25.662], [-8.016, -10.896, 23.226], [-8.039, -8.739, 26.832], [-8.026, -8.74, 22.045], [-6.166, -7.657, 25.675], [-6.174, -7.662, 23.247], [-6.154, -5.487, 26.825], [-6.166, -5.5, 22.085], [0.19, 0.035, 18.532], [-4.927, -4.815, 18.524], [1.149, -3.212, 18.54], [-3.995, -8.056, 18.503], [2.09, -6.472, 18.52], [-3.091, -11.305, 18.509], [3.008, -9.719, 18.512], [-2.148, -14.56, 18.531], [-4.775, -17.017, 17.98], [-2.434, -2.39, 17.976], [-7.579, -7.264, 17.982], [-1.487, -5.646, 17.961], [-6.646, -10.512, 17.973], [-0.559, -8.898, 17.941], [-5.717, -13.769, 17.97], [0.37, -12.136, 17.958], [-7.132, -17.653, 16.544], [-4.794, -3.009, 16.55], [-9.946, -7.895, 16.561], [-3.849, -6.253, 16.531], [-9.008, -11.142, 16.554], [-2.919, -9.511, 16.523], [-8.071, -14.403, 16.537], [-1.988, -12.763, 16.542], [2.362, -13.342, 16.373], [-6.535, -5.224, 16.383], [-0.445, -3.594, 16.384], [-5.602, -8.468, 16.371], [0.495, -6.849, 16.366], [-4.673, -11.72, 16.366], [1.428, -10.104, 16.356], [-3.73, -14.973, 16.379], [-8.891, -5.856, 14.971], [-2.799, -4.21, 14.962], [-7.963, -9.095, 14.972], [-1.864, -7.464, 14.948], [-7.03, -12.347, 14.962], [-0.935, -10.725, 14.946], [-6.083, -15.603, 14.963], [0.004, -13.966, 14.96], [2.528, -11.546, 14.381], [-2.637, -16.413, 14.395], [-0.283, -1.793, 14.398], [-5.454, -6.663, 14.387], [0.65, -5.034, 14.395], [-4.524, -9.916, 14.379], [1.584, -8.292, 14.379], [-3.582, -13.171, 14.388], [-6.202, -17.392, 11.278], [-3.858, -2.777, 11.278], [-9.015, -7.649, 11.278], [-2.921, -6.025, 11.278], [-8.077, -10.896, 11.278], [-1.983, -9.272, 11.278], [-7.14, -14.144, 11.278], [-1.046, -12.52, 11.278], [2.5, -13.324, 10.692], [-6.407, -5.205, 10.692], [-0.313, -3.581, 10.692], [-5.469, -8.453, 10.692], [0.625, -6.829, 10.692], [-4.532, -11.7, 10.692], [1.562, -10.077, 10.692], [-3.594, -14.948, 10.692], [-10.107, -6.191, 9.294], [-4.013, -4.567, 9.294], [-9.17, -9.439, 9.294], [-3.076, -7.815, 9.294], [-8.232, -12.686, 9.294], [-2.138, -11.063, 9.294], [-7.294, -15.934, 9.294], [-1.2, -14.31, 9.294], [-4.633, -16.974, 9.108], [-2.289, -2.359, 9.108], [-7.446, -7.231, 9.108], [-1.352, -5.607, 9.108], [-6.508, -10.478, 9.108], [-0.414, -8.854, 9.108], [-5.571, -13.726, 9.108], [0.523, -12.102, 9.108], [2.916, -11.465, 7.701], [-2.241, -16.336, 7.701], [0.103, -1.721, 7.701], [-5.054, -6.593, 7.701], [1.04, -4.969, 7.701], [-4.116, -9.841, 7.701], [1.978, -8.217, 7.701], [-3.179, -13.089, 7.701], [-8.529, -5.77, 7.128], [-2.435, -4.147, 7.128], [-7.592, -9.018, 7.128], [-1.498, -7.394, 7.128], [-6.654, -12.266, 7.128], [-0.56, -10.642, 7.128], [-5.717, -15.514, 7.128], [0.377, -13.89, 7.128]]}}], "run_times": ["starting structure from the learned potential PET-MAD (152 atoms): 70 s on 16 vCPUs (AMD EPYC).", "r²SCAN+rVV10 relaxation in our DFT code (152 atoms): 1,598 s on 60 vCPUs (AMD EPYC).", "r²SCAN+rVV10 single point in our DFT code (152 atoms): 277 s on 60 vCPUs (Intel Xeon).", "r²SCAN+rVV10 single points on the whole and its two parts in our DFT code (152 atoms): 685 s on 60 vCPUs (Intel Xeon)."]}